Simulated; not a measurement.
{"formula": "CrRh5P", "space_group": "P4/mmm", "property": "altermagnetism and spin splitting", "method": {"name": "r²SCAN", "program": "dft", "known_error": "Its classing of a given order agreed with a second analysis for all 137 antiferromagnets in our tests, so it is as sure as the calculated order and structure."}, "notes": ["In the calculated order, spins are opposed in all of the Cr–Cr pairs at 3.84 Å and in none at 5.42 Å. The real crystal's pattern can be another.", "The remaining notes are on the crystal's structure and ground state.", "r²SCAN puts the magnetic metals Cr, Fe and Co too low in energy beside many of their compounds, so one that has been made can seem unstable, most of all where that element is among its competing phases.", "r²SCAN can give a metal moments that are too large, or that the real one lacks, and can choose the wrong order."], "caution": "The crystal's structure or ground state is in some doubt; see the notes after the results.", "values": {"is_altermagnet": false, "largest_spin_moment_within_a_sphere_μB": 2.49}, "structure": {"cell": {"a": 3.836, "c": 6.538}, "sites": [["Cr", "1a", 0, 0, 0], ["Rh", "1c", 0.5, 0.5, 0], ["Rh", "4i", 0, 0.5, 0.287], ["P", "1d", 0.5, 0.5, 0.5]], "relaxed_in": "r²SCAN", "starting_structure": "a calculated one from the Open Quantum Materials Database"}, "ground_state": {"method": "r²SCAN", "program": "dft", "energy_above_hull_meV_per_atom": 78, "magnetic_order": "antiferromagnetic", "kind_of_order_is_decided_in_this_method": false}, "notes_on_the_results": {"notes": ["It isn't an altermagnet, since a translation takes one spin's atoms to the other's, which makes the two spins' bands the same at every k-point. None of the orders that were searched is one.", "The remaining notes are on the crystal's structure and ground state.", "The magnetic order is undecided, since the lowest states are too close to rank with confidence."]}}